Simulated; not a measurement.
{"formula": "LaCrTeO6", "space_group": "P-31c", "property": "band gap and magnetic moments under pressure", "method": {"name": "r²SCAN+U (U = 1 eV on Cr), from cells of slightly less and more volume with the shape and atoms relaxed, at 0 K", "program": "dft", "known_error": "In our tests of r²SCAN on nine mostly stiff crystals without moments, the gap's dE/d ln V was on average 1.0 eV from the measured one and its dE/dP 7 meV per GPa, though a soft crystal's error per GPa can be many times that, and those tests say nothing of a magnet's slopes."}, "notes": ["The slopes leave out spin–orbit coupling, which can change them.", "The remaining notes are on the crystal's structure and ground state.", "In our tests on oxides, the gap in r²SCAN with a U missed measured ones by 0.5 eV on average, and was about as often too wide as too narrow.", "r²SCAN+U can choose the wrong magnetic order, or give one to a crystal that really has none."], "structure": {"cell": {"a": 5.173, "c": 10.422}, "sites": [["La", "2b", 0, 0, 0], ["Cr", "2c", "1/3", "2/3", 0.25], ["Te", "2d", "2/3", "1/3", 0.25], ["O", "12i", 0.0089, 0.3757, 0.6462]], "relaxed_in": "r²SCAN+U (U = 1 eV on Cr)", "starting_structure": "a calculated one from the Materials Project"}, "values": {"gap_slope_with_pressure_meV_per_GPa": 17.9, "gap_slope_with_log_volume_eV": -2.57, "least_direct_gap_slope_with_log_volume_eV": -2.7, "log_moment_slope_with_log_volume": 0.13, "hydrostatic_bulk_modulus_GPa": 143}, "ground_state": {"method": "r²SCAN+U", "program": "dft", "energy_above_hull_meV_per_atom": 0, "band_gap_eV": 3.22, "band_gap_with_spin_orbit_eV": 3.23, "magnetic_order": "antiferromagnetic"}, "notes_on_the_results": {"notes": ["With 2% less and more volume (steps of 0.02 in ln V), and the shape and atoms relaxed, in the same magnetic order, the pressure changes by +2.98 and −2.75 GPa, which is a bulk modulus of 143 GPa. Each 1% of volume changes a by 0.24% and c by 0.52%.", "The r²SCAN+U gap changes by +51 meV when squeezed and by −52 meV when stretched, so dE/d ln V is −2.57 eV and dE/dP is 17.9 meV per GPa.", "The least direct gap changes by +53 meV when squeezed and by −55 meV when stretched, so its dE/d ln V is −2.70 eV and its dE/dP is 18.8 meV per GPa.", "The integral of the spin density's size, which is 0.35 μB per atom, changes by −0.25% when squeezed and by +0.26% when stretched, so d ln m/d ln V is 0.13."]}, "run_times": {"this_property": ["r²SCAN+U relaxation in a fixed cell, 7 runs (36 atoms, 90 k-points, spin-polarised): from 39 s (2 steps) to 77 s (6 steps) on 16 vCPUs (AMD EPYC), summing to 6.8 min.", "r²SCAN+U single point with band energies, 3 runs (36 atoms, 90 k-points, bands at 63 k-points, spin-polarised): 44 to 51 s each on 16 vCPUs (AMD EPYC), summing to 2.4 min.", "Together these used 2.4 vCPU-hours."]}}